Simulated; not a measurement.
{"formula": "SrCaSn", "space_group": "Pnma", "property": "point defect", "of": {"defect": "interstitial Sr"}, "method": {"name": "HSE06 supercell at one k-point, with the atoms held where r²SCAN left them after a search in PBEsol, and corrected for its size", "program": "VASP 6.6.1, with our DFT code for the band gap and the permittivities, and pydefect 0.10.1 for the correction"}, "notes": ["Charges from +2 to 0 were calculated, in a supercell of 48 atoms whose images lie 12.8 Å apart. There, at one mean-value k-point, away from Γ, VASP relaxed six defect structures with PBEsol, and then, with r²SCAN, the best at each charge that the defect held. A relaxation stops, often at its first step in the second functional, once it is predicted to gain under 4 meV more in the first or 8 meV in the second, and that gain is counted. One that runs out of steps may have up to 50 meV left. The size correction (after Kumagai and Oba) uses a static permittivity of 22 to 23 by axis.", "Only its likeliest places were calculated, so a lower one may have been missed. Only the nearest neighbours are listed, so longer bonds may be left out.", "A shallow level's depth isn't the hybrid's own, since the model takes its mass and permittivity from the study in r²SCAN."], "caution": "Some of these results are doubtful; see the notes after them.", "values": {"host_band_gap_eV": 0.67, "stable_charges": [2, 1, 0], "further_charges_may_be_stable": true, "transition_levels": [{"charges": "+2/+1", "above_valence_band_eV": 0.64, "below_conduction_band_eV": 0.03, "kind": "shallow donor"}, {"charges": "+1/0", "above_valence_band_eV": 0.67, "below_conduction_band_eV": 0.0, "kind": "shallow donor"}]}, "structure": {"cell": {"a": 8.455, "b": 5.17, "c": 9.609}, "sites": [["Sr", "4c", 0.0211, 0.25, 0.1821], ["Ca", "4c", 0.1488, 0.25, 0.5714], ["Sn", "4c", 0.2652, 0.25, 0.8916]], "relaxed_in": "r²SCAN", "starting_structure": "a measured one from the Crystallography Open Database"}, "ground_state": {"method": "r²SCAN", "program": "our DFT code", "energy_above_hull_meV_per_atom": 0, "magnetic_order": "none"}, "notes_on_the_results": {"notes": ["VASP then ran HSE06 on two of the defect's structures and on the perfect cell, with the atoms held. Those are the states that were stable in r²SCAN or might become so, and the hybrid hasn't tested any other charge. The valence-band top is the perfect cell's highest level, moved by r²SCAN's step from its k-point to the true top, and the gap of 0.7 eV is HSE06's by our DFT code. These values leave out spin–orbit coupling, which narrows the ground state's gap by 0.04 eV.", "As the Fermi level rises through the gap, the defect's charge goes from +2 to +1, then 0. (+2/+1) is shallow: no deeper state of its electron was found, and a hydrogen-like model with a calculated band mass of 0.27 free-electron masses binds it by roughly 0.028 eV. (+1/0) is shallow: no deeper state of its electron was found, and a hydrogen-like model with a calculated band mass of 0.27 free-electron masses binds it by under 0.01 eV. No negative state was found to be stable in the gap.", "Counting from the valence-band top, the study from r²SCAN's energies, in the same gap, has (+2/+1) shallow, about 0.028 eV from the conduction-band bottom by a hydrogen-like model; (+1/0) shallow, under 0.01 eV from the conduction-band bottom by a hydrogen-like model.", "At a charge of +2, it has 1 Ca at 2.94 Å, 4 Sn at 3.12 to 3.37 Å and 3 Sr at 3.21 to 3.33 Å.", "No run was made at a negative charge, since the search stops where PBEsol shows no level of the defect's own for more electrons, so such a state isn't ruled out.", "The remaining notes are on the crystal's structure and ground state.", "At its size, the gap in r²SCAN is typically 20 to 40% too narrow, by our tests, and can be under half the real one."], "on_the_method": {"known_error": "This sort of defect wasn't checked systematically, but donors' levels deeper than 0.1 eV were 0.3 eV from measured ones on average, and anion vacancies' 0.5 eV."}}, "run_times": {"this_property": ["Our DFT code, r²SCAN single point, 2 runs (12 atoms): 11 s (24 k-points) and 19 s (90 k-points) on 4 vCPUs (AMD EPYC).", "Our DFT code, HSE06 single point with band energies (12 atoms, 54 k-points, bands at 4 k-points): 2.5 min on 32 vCPUs (AMD EPYC).", "Our DFT code, r²SCAN single point with band energies (12 atoms, 54 k-points, bands at 4 k-points): 13 s on 4 vCPUs (AMD EPYC).", "Our DFT code, r²SCAN DFPT Γ-point phonons, permittivity and Born charges with their ground state (12 atoms, 90 k-points, further k-points of its own for the field's response): 2.3 min on 16 vCPUs (AMD EPYC).", "pydefect, finite-size charge corrections, 7 runs: 2 to 3 s each on 4 vCPUs (AMD EPYC), summing to 15 s.", "Its runs, timed or not, include those on the perfect crystal, and the semilocal search for the defect's structures."]}}